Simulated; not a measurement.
{"formula": "RuRhInSn", "space_group": "Pmmm", "property": "plasma frequency and Fermi velocity", "method": {"name": "r²SCAN", "program": "The DFT code and BoltzTraP2 26.3.1", "known_error": "In our tests on 28 metals, its plasma frequencies missed the measured ones by 13% in the median and were mostly too high, most of all in the magnets Fe and FeSn, at 1.7 and 2.6 times the measured."}, "notes": ["BoltzTraP2 interpolated the bands from 3355 irreducible k-points. The sums over the Fermi surface are at 300 K, without spin–orbit coupling. The plasma frequency is Drude's, unscreened. All electrons are taken to have one mean free path λ, which isn't calculated. Correlations that make electrons heavier are left out."], "structure": {"cell": {"a": 3.241, "b": 4.485, "c": 4.537}, "sites": [["Ru", "1a", 0, 0, 0], ["Rh", "1g", 0, 0.5, 0.5], ["In", "1d", 0.5, 0, 0.5], ["Sn", "1f", 0.5, 0.5, 0]], "relaxed_in": "r²SCAN", "starting_structure": "a calculated one from the Alexandria database"}, "values": {"plasma_frequency_eV": 4.22, "rms_fermi_velocity_1e5_m_per_s": 5.53, "resistivity_times_mean_free_path_1e-16_ohm_m2": 18.1, "lowest_plasma_frequency_eV": 3.87, "highest_plasma_frequency_eV": 4.46, "resistivity_times_mean_free_path_along_best_axis_1e-16_ohm_m2": 16.9, "resistivity_times_mean_free_path_along_worst_axis_1e-16_ohm_m2": 20.9}, "ground_state": {"method": "r²SCAN", "program": "dft", "energy_above_hull_meV_per_atom": 84, "magnetic_order": "none"}, "notes_on_the_results": {"notes": ["The plasma frequency is 4.46 eV along b, 4.29 along a and 3.87 along c, with a root mean square of 4.22. On their own k-mesh, these sums have 0.37 states per eV and atom at the Fermi level.", "The resistivity times λ is 16.9 × 10⁻¹⁶ Ω m² along a, 16.9 along b and 20.9 along c, with a harmonic mean of 18.1."]}, "run_times": {"this_property": ["r²SCAN single point with band energies, 5 runs (4 atoms, 648 k-points): from 8 s (bands at 195 k-points) to 19 s (bands at 320 k-points) on 4 vCPUs (AMD EPYC), summing to 68 s.", "r²SCAN single point with band energies, 3 runs (4 atoms, 648 k-points): from 8 s (bands at 1,678 k-points) to 9 s (bands at 1,264 k-points) on 16 vCPUs (AMD EPYC), summing to 25 s.", "BoltzTraP2, band interpolation and Boltzmann transport, 3 runs (4 atoms, 4 bands): from 7 s (195 irreducible k-points) to 12 s (1,264 irreducible k-points) on 4 vCPUs (AMD EPYC), summing to 29 s.", "BoltzTraP2, band interpolation and Boltzmann transport (4 atoms, 4 bands, 3,355 irreducible k-points): 39 s on 32 vCPUs (AMD EPYC).", "Together these used 34 vCPU-minutes."]}}